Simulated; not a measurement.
{"formula": "YAl2", "space_group": "Fd-3m", "property": "the elastic constants, and the bulk, shear and Young's moduli", "method": {"name": "small strains, starting from the crystal as relaxed in vdW-DF-cx", "program": "VASP 6.6.1", "run_in": "vdW-DF-cx", "as_run": ["VASP strained the relaxed crystal, in vdW-DF-cx."], "in_general": "The cell is strained slightly along each independent direction, its atoms are relaxed, and the elastic constants are read from the stresses, in the ground state's own method and magnetic order. The moduli are Hill's means for a dense polycrystal at 0 K. They say how a perfect crystal gives at first, and nothing of when it yields or breaks. Our DFT code, VASP or ABINIT gives the forces and stresses, and our own scripts fit the constants to them. Outside our DFT code they also relax the atoms, and they correct VASP's stress for its cutoff."}, "notes": ["VASP strained the relaxed crystal, in vdW-DF-cx."], "values": {"bulk_modulus_in_GPa": 84, "shear_modulus_in_GPa": 64, "Young's_modulus_in_GPa": 154}, "structure": {"origin_choice": 2, "cell": {"a": 7.83}, "sites": [["Y", "8a", 0.125, 0.125, 0.125], ["Al", "16d", 0.5, 0.5, 0.5]], "relaxed_in": "vdW-DF-cx", "starting_structure": "a calculated one from the Materials Project"}, "notes_on_the_results": {"notes": ["Elastic constants in GPa (atoms relaxed under strains of about 2%): C₁₁ = 181, C₁₂ = 35.0, C₄₄ = 59.1.", "A polycrystal, by Hill's mean: bulk modulus 83.7 GPa, shear modulus 64.3 GPa, Young's modulus 154 GPa, Poisson's ratio 0.19."]}, "run_times": {"this_calculation": ["The learned potential PET-OMat, finite-difference Hessian to precondition DFT's relaxation, 2 runs (6 atoms): 9 to 10 s each on 4 vCPUs (AMD EPYC).", "VASP, vdW-DF-cx relaxation in a fixed cell for the elastic constants, 2 runs (6 atoms, 12×12×12 k-mesh): 5.7 min (4 steps) and 12 min (5 steps) on 16 vCPUs (AMD EPYC).", "Together these used 4.7 vCPU-hours."]}}